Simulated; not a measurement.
{"formula": "LaAuSbS", "space_group": "R-3m", "property": "Mössbauer parameters", "of": {"nucleus": "197Au"}, "method": {"name": "r²SCAN+rVV10", "program": "dft", "known_error": "Those of linear gold(I) were 11 to 38% too small, and those of square-planar gold(III) up to 1.9 mm/s off, most of all where the measured one is near zero."}, "notes": ["Spin–orbit coupling is left out, which can move the gradients at and beside Au and Sb. In our tests it moved some heavy elements' by next to nothing, and Bi's in Bi₂Se₃ by over half.", "The line was fitted to shifts from −1.47 to +2.45 mm/s, so one outside that range may be further off."], "structure": {"cell": {"a": 4.643, "c": 34.232}, "sites": [["La", "6c", 0, 0, 0.1107], ["Au", "6c", 0, 0, 0.3791], ["Sb", "6c", 0, 0, 0.2941], ["S", "6c", 0, 0, 0.1967]], "relaxed_in": "r²SCAN+rVV10", "starting_structure": "a calculated one from the Alexandria database"}, "values": {"sites": {"Au": {"isomer_shift_mm_per_s": null, "quadrupole_splitting_mm_per_s": 2.09, "Vzz_1e21_V_per_m2": 19.7, "asymmetry": 0, "Vzz_axis": "along c (towards a neighbouring Sb)"}}}, "ground_state": {"method": "r²SCAN+rVV10", "program": "dft", "energy_above_hull_meV_per_atom": 135, "magnetic_order": "none"}, "notes_on_the_results": {"notes": ["The parameters are for atoms at rest. Velocities are for the γ ray of 77.3 keV. The splitting has the sign of eQVzz, for the ground level's tabulated quadrupole moment Q of +547 mb (Stone, IAEA, INDC(NDS)-0833, 2021).", "At Au the isomer shift comes out as +3.46 mm/s.", "By Löwdin's projections in the DFT code, Au's d orbitals hold 9.63 electrons, and dxy + dx²−y² − (dxz + dyz)/2 − dz² is +0.01, with z along the axis of Vzz. These counts move charge from anions to cations, so they compare only between sites with like neighbours, and to about 0.03 electron. A positive imbalance makes Vzz more positive, but uneven p orbitals, which aren't counted, often outweigh it.", "The isomer shift is against a source in Pt, from the density at the nucleus by a straight line that is fitted to the measured shifts of 12 sites. It misses those by nearly a fifth of their range, so the shift isn't given as a value."]}, "run_times": {"this_property": ["r²SCAN+rVV10 single point with electric field gradients (8 atoms, 2,700 k-points): 85 s on 4 vCPUs (Intel Xeon).", "r²SCAN+rVV10 single point with electric field gradients on a coarser k-mesh as a check (8 atoms, 968 k-points): 19 s on 4 vCPUs (Intel Xeon).", "r²SCAN+rVV10 single point (8 atoms, 512 k-points): 43 s on 4 vCPUs (AMD EPYC).", "Together these used 9.8 vCPU-minutes."]}}